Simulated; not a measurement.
{"formula": "CsCdAsSe3", "space_group": "P2_1/c", "property": "point defect", "of": {"defect": "Cd on Cs's site"}, "method": {"name": "HSE06 supercell at one k-point, with the atoms held where r²SCAN+rVV10 left them after a search in PBEsol, and corrected for its size", "program": "VASP 6.6.1, with our DFT code for the band gap and the permittivities, and pydefect 0.10.1 for the correction"}, "notes": ["Charges from +1 to −1 were calculated, in a supercell of 48 atoms whose images lie 12.5 Å apart. There, at one mean-value k-point, away from Γ, VASP relaxed 13 defect structures with PBEsol, and then, with r²SCAN+rVV10, the best at each charge that the defect held. A relaxation stops, often at its first step in the second functional, once it is predicted to gain under 4 meV more in the first or 8 meV in the second, and that gain is counted. One that runs out of steps may have up to 50 meV left. The size correction (after Kumagai and Oba) uses a static permittivity of 6.5 to 10.5 by axis.", "The remaining notes are on the crystal's structure and ground state.", "The gap in r²SCAN+rVV10 is typically 20 to 30% too narrow, by our tests."], "caution": "Some of these results are doubtful; see the notes after them.", "values": {"host_band_gap_eV": 2.83, "stable_charges": [1, -1], "further_charges_may_be_stable": true, "transition_levels": [{"charges": "+1/-1", "above_valence_band_eV": 1.77, "below_conduction_band_eV": 1.06}]}, "structure": {"cell": {"a": 10.377, "b": 6.886, "c": 14.674, "beta": 132.18}, "sites": [["Cs", "4e", 0.1169, 0.207, 0.1818], ["Cd", "4e", 0.4818, 0.1714, 0.1425], ["As", "4e", 0.4027, 0.6441, 0.0321], ["Se", "4e", 0.2085, 0.1148, 0.4719], ["Se", "4e", 0.2535, 0.6848, 0.3446], ["Se", "4e", 0.3387, 0.6533, 0.6341]], "relaxed_in": "r²SCAN+rVV10", "starting_structure": "a measured one from the Crystallography Open Database"}, "ground_state": {"method": "r²SCAN+rVV10", "program": "our DFT code", "energy_above_hull_meV_per_atom": 0, "magnetic_order": "none"}, "notes_on_the_results": {"notes": ["VASP then ran HSE06 on three of the defect's structures and on the perfect cell, with the atoms held. Those are the states that were stable in r²SCAN or might become so, and the hybrid hasn't tested any other charge. The valence-band top is the perfect cell's highest level, moved by r²SCAN's step from its k-point to the true top, and the gap of 2.8 eV is HSE06's by our DFT code.", "As the Fermi level rises through the gap, the defect's charge goes from +1 to −1. (+1/−1) lies 1.77 eV above the valence-band top and 1.06 eV below the conduction-band bottom. It takes more than one electron at once, but there the charge 0 lies 0.01 eV higher, so near that a negative U isn't shown.", "Counting from the valence-band top, the study from r²SCAN+rVV10's energies, in the same gap, has (+1/0) at 1.59 eV; (0/−1) at 1.67 eV.", "At a charge of +1, it has 4 Se at 2.62 to 3.63 Å and 1 As at 4.13 Å, where Cs had 8 Se at 3.60 to 4.01 Å, 2 As at 3.82 to 4.15 Å and 1 Cd at 4.20 Å (of which 1 Cd is now 5.95 Å away, 1 As is now 4.05 Å away and 4 Se are now 4.59 to 5.74 Å away), and lies 2.2 Å off the site. At a charge of −1, it has 4 Se at 3.05 to 3.79 Å, 1 As at 3.33 Å and 1 Cd at 3.92 Å, where Cs had 8 Se at 3.60 to 4.01 Å, 2 As at 3.82 to 4.15 Å and 1 Cd at 4.20 Å (of which 1 As is now 4.74 Å away and 4 Se are now 4.23 to 4.62 Å away), and lies 0.9 Å off the site.", "At a charge of +1 it has moved so far that it is really an interstitial beside a vacancy. Only the nearest neighbours are listed, so longer bonds may be left out.", "HSE06 often makes so wide a gap too narrow, by a few tenths of an eV or, in the widest, by over 2 eV, so levels may lie further from one edge or both than is given, and one just inside the true gap may be missed."], "on_the_method": {"known_error": "This sort of defect wasn't checked systematically, but donors' levels deeper than 0.1 eV were 0.3 eV from measured ones on average, and anion vacancies' 0.5 eV."}}, "run_times": {"this_property": ["Our DFT code, r²SCAN single point (24 atoms, 18 k-points): 27 s on 4 vCPUs (AMD EPYC).", "Our DFT code, r²SCAN single point (24 atoms, 54 k-points): 19 s on 16 vCPUs (AMD EPYC).", "Our DFT code, r²SCAN single point with band energies, 4 runs (24 atoms): from 15 s (45 k-points, bands at 4 k-points) to 35 s (18 k-points, bands at 58 k-points) on 16 vCPUs, summing to 1.7 min.", "Our DFT code, HSE06 single point with band energies (24 atoms, 18 k-points, bands at 3 k-points): 6.3 min on 32 vCPUs (Intel Xeon).", "Our DFT code, r²SCAN DFPT Γ-point phonons, permittivity and Born charges with their ground state (24 atoms, 24 k-points, further k-points of its own for the field's response): 8.0 min on 16 vCPUs (Intel Xeon).", "pydefect, finite-size charge corrections, 14 runs: 2 s each on 4 vCPUs (AMD EPYC), summing to 28 s.", "Its runs, timed or not, include those on the perfect crystal, and the semilocal search for the defect's structures."]}}